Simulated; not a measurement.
{"formula": "AlSb", "crystal": "AlSb", "space_group": "F-43m", "property": "how much a point defect lowers the lattice thermal conductivity", "of": {"defect": "O between the atoms", "charge": 0, "unpaired_electrons": 0, "masses_amu": {"O": 16.0}, "1e20_per_cm3_as_percent_of_the_atoms": 0.3}, "series": ["Defects between the atoms in AlSb, at a charge of 0, as scatterers of heat", "O between the atoms in AlSb, at each charge, as a scatterer of heat", "O between the atoms in different crystals, at a charge of 0, as a scatterer of heat"], "method": {"programs": "VASP 6.6.1 for the forces, phono3py 4.13 for three-phonon scattering and the Boltzmann equation, FourPhonon 1.3 for four-phonon scattering, and our own scripts for the sum over the three lowest branches, isotope scattering (by Tamura's formula), relaxations, force constants and T-matrix", "steps": ["The defect's spin and starting structure were taken from a separate search of ours in VASP, among several structures. By that search's energies in r²SCAN+rVV10, set against HSE06's band edges, this is its stable charge for Fermi levels from 0 to 0.66 eV above the valence-band top, in a gap of 1.76 eV.", "It was relaxed in r²SCAN in supercells of 64 and 216 sites, and from r²SCAN's structure in HSE06 and in PBEsol in 64, each at that method's own lattice constants. Since one k-point can distort a defect in the small supercell, r²SCAN relaxed it there with 4 symmetric ones, and the force that one alone then leaves was taken out of the other two methods' relaxations. Its distances and stretching constants are given for the large supercell in r²SCAN, and for the small one in the other two.", "In each of those, force constants were calculated for the guest and its first neighbours, and for any far-moved or spin-bearing atoms and their neighbours, by moves of ±0.02 Å, with symmetry used for equivalent atoms. In r²SCAN's small supercell that was done for the nearest 18 atoms, out to about the second neighbours, and every method takes the outer ones' part from there. HSE06 and PBEsol take the change from the small supercell to the large one from r²SCAN. Further out, to about 12 Å, the change in the force constants comes from the defect's strain and the pure crystal's third-order constants.", "Each phonon's rate of scattering is the T-matrix's, which holds to all orders for one defect in an endless crystal (after Mingo and others, 2010). It's averaged over the defect's orientations, multiplied by the concentration, and added to the phonon's other rates. A rate that is given for a frequency is a weighted mean over the phonons within about 12% of it, each scaled to it as the fourth power (or within about 20% and as the square, for the pure crystal's). So near a sharp resonance it can be far from the rate at that very frequency. Mass and bonds interfere, so their separate parts don't add up to the whole. A resonance here is a frequency at which one scattering channel's phase shift rises through an odd multiple of π/2, where that channel scatters as strongly as it can. It may be sharp or very broad, and is counted only if the shift goes on by at least 0.1π before it falls back. The shifts are found with the crystal's spectrum smoothed over about 0.2% of its highest frequency, so a resonance that needs a sharper feature of that spectrum, such as a flat band's edge, isn't counted. In 200 tests on coarser grids of frequencies and wavevectors, 96% gave the same result within 3%. In the others the lowest resonance moved by up to 60%, or was found on only one grid.", "The pure crystal was relaxed in each method, at 0 K and with no thermal expansion. HSE06's was relaxed in r²SCAN with the hybrid's change in the forces and stress added, as found in a supercell of 64 atoms.", "Its harmonic force constants come from moving each atom by ±0.02 Å, in r²SCAN in a supercell of 216 atoms. HSE06's and PBEsol's are those, plus the method's own difference from r²SCAN in 64 atoms. Each supercell has one k-point, away from Γ, and a cutoff of 420 eV. The dipoles' long-range part has VASP's Born charges in PBEsol, and the electronic permittivity in r²SCAN from our DFT code. It's multiplied by 1.05 in HSE06 and 0.91 in PBEsol, as fitted to their distant force constants.", "Its third- and fourth-order constants were fitted to the forces in small, randomly shaken supercells, in r²SCAN and in PBEsol. HSE06 has no fit of its own. It takes r²SCAN's, with the third order multiplied by 1.04, the ratio of the two methods' cubic forces in one shaken supercell.", "The conductivity is the lattice's alone, with three-phonon, four-phonon and natural isotope scattering, and is a mean over directions unless one is named. Relaxation times were summed over a mesh of 29,791 wavevectors, except in the three lowest branches, which our own script summed over 6,000 distinct ones that crowd towards Γ. There the three- and four-phonon rates are interpolated, with the three-phonon ones near Γ calculated on meshes two and four times as fine. For longer waves than were calculated, both are taken to fall as the square of the frequency. What the full solution of the Boltzmann equation adds to the relaxation times' result was taken from a mesh of 9,261 wavevectors, and the tunnelling between branches was added."], "known_error": "This method missed our pass mark against measurements at 300 K. For 11 impurities that give few free carriers, r²SCAN's added thermal resistivity is typically off by a factor of 1.6, either way, where the mark was 1.5. The worst three are off by 2.5 to 3, and the conductivity itself typically by 22%. Of 21 pairs of their samples that differ clearly, 15 are in the right order. A twelfth impurity gave no result. No interstitial is in that check. The change in the force constants is cut off beyond the nearest atoms, in every method alike. Against r²SCAN's own forces for a frozen sound wave, on ten dopants, that put the bonds' part of the scattering off by about 10% in the middle of the acoustic band, and by a typical factor of 1.5 (2.7 at worst) at the lowest frequencies tested, either way. Against published calculations of 12 defects, r²SCAN's added resistivity is within 40% for nine. For three shallow dopants it's about two to four times smaller than theirs, which we haven't explained."}, "results": {"r²SCAN": {"mean_conductivity_at_300_K_W_per_m_K": {"pure": 62.6, "1e17 per cm³": 62.4, "1e18 per cm³": 61.1, "1e19 per cm³": 51.7, "1e20 per cm³": 25.8, "1e21 per cm³": 9.17}, "defects_per_cm3_that_lower_it_by": {"a tenth": 4.9e+18, "half": 6.3e+19}, "with_1e20_defects_per_cm3": {"fall_at_300_K_percent": 59, "added_thermal_resistivity_at_300_K_m_K_per_kW": 23, "conductivity_at_300_K_with_part_of_the_scattering_W_per_m_K": {"the change of the bonds alone, as if the guest had no mass": 28.1}, "other_conductivities_W_per_m_K": {"at 200 K": {"pure": 104, "with_defects": 34.0}, "at 400 K": {"pure": 42.9, "with_defects": 21.0}, "at 600 K": {"pure": 25.1, "with_defects": 15.2}, "with boundaries that limit free paths to 20 nm, at 300 K": {"pure": 6.33, "with_defects": 4.68}, "with boundaries that limit free paths to 100 nm, at 300 K": {"pure": 17.9, "with_defects": 9.94}, "with boundaries that limit free paths to 1000 nm, at 300 K": {"pure": 42.6, "with_defects": 17.4}}, "below_which_half_of_the_heat_is_carried_by_relaxation_times_at_300_K": {"frequency_THz": {"pure": 1.9}, "free_path_nm": {"pure": 350}}, "mean_scattering_rates_of_phonons_at_300_K_per_ns": {"0.5 THz": {"by_the_defects": 0.035, "by_their_bonds_alone": 0.021, "in_the_pure_crystal": 1.5}, "1 THz": {"by_the_defects": 2.0, "by_their_bonds_alone": 74, "in_the_pure_crystal": 2.8}, "1.5 THz": {"by_the_defects": 48, "by_their_bonds_alone": 47, "in_the_pure_crystal": 8.6}, "2 THz": {"by_the_defects": 44, "by_their_bonds_alone": 44, "in_the_pure_crystal": 19}, "3 THz": {"by_the_defects": 42, "by_their_bonds_alone": 34, "in_the_pure_crystal": 14}}}, "lowest_resonance": {"frequency_THz": 0.76}, "the_guest's_neighbours": [{"to": "1 Al", "distance_Å": 1.69, "stretching_constant_eV_per_Å2": 23.6}, {"to": "1 Sb", "distance_Å": 1.94, "stretching_constant_eV_per_Å2": 20.1}, {"to": "1 Sb", "distance_Å": 3.26, "stretching_constant_eV_per_Å2": 1.0}, {"to": "2 Al", "distance_Å": 3.4, "stretching_constant_eV_per_Å2": 0.2}], "principal_stiffnesses_against_moving_that_atom_alone_eV_per_Å2": {"O": [0.5, 2.3, 46.0]}}, "PBEsol": {"mean_conductivity_at_300_K_W_per_m_K": {"pure": 40.7, "1e17 per cm³": 40.6, "1e18 per cm³": 40.1, "1e19 per cm³": 36.1, "1e20 per cm³": 22.3, "1e21 per cm³": 8.85}, "defects_per_cm3_that_lower_it_by": {"a tenth": 8.6e+18, "half": 1.3e+20}, "with_1e20_defects_per_cm3": {"fall_at_300_K_percent": 45, "added_thermal_resistivity_at_300_K_m_K_per_kW": 20, "conductivity_at_300_K_with_part_of_the_scattering_W_per_m_K": {"the change of the bonds alone, as if the guest had no mass": 22.3}, "other_conductivities_W_per_m_K": {"at 200 K": {"pure": 68.7, "with_defects": 31.1}, "at 400 K": {"pure": 28.0, "with_defects": 17.4}, "at 600 K": {"pure": 16.6, "with_defects": 11.9}, "with boundaries that limit free paths to 20 nm, at 300 K": {"pure": 5.02, "with_defects": 3.94}, "with boundaries that limit free paths to 100 nm, at 300 K": {"pure": 12.2, "with_defects": 7.96}, "with boundaries that limit free paths to 1000 nm, at 300 K": {"pure": 25.9, "with_defects": 14.2}}, "below_which_half_of_the_heat_is_carried_by_relaxation_times_at_300_K": {"frequency_THz": {"pure": 1.3}, "free_path_nm": {"pure": 400}}, "mean_scattering_rates_of_phonons_at_300_K_per_ns": {"0.5 THz": {"by_the_defects": 0.05, "by_their_bonds_alone": 0.029, "in_the_pure_crystal": 1.7}, "1 THz": {"by_the_defects": 2.0, "by_their_bonds_alone": 11, "in_the_pure_crystal": 3.1}, "1.5 THz": {"by_the_defects": 47, "by_their_bonds_alone": 45, "in_the_pure_crystal": 17}, "2 THz": {"by_the_defects": 38, "by_their_bonds_alone": 36, "in_the_pure_crystal": 35}, "3 THz": {"by_the_defects": 48, "by_their_bonds_alone": 19, "in_the_pure_crystal": 35}}}, "lowest_resonance": {"frequency_THz": 0.71}, "the_guest's_neighbours": [{"to": "1 Al", "distance_Å": 1.71, "stretching_constant_eV_per_Å2": 21.1}, {"to": "1 Sb", "distance_Å": 1.96, "stretching_constant_eV_per_Å2": 17.9}, {"to": "1 Sb", "distance_Å": 3.16, "stretching_constant_eV_per_Å2": 0.9}, {"to": "2 Al", "distance_Å": 3.35, "stretching_constant_eV_per_Å2": 0.2}], "principal_stiffnesses_against_moving_that_atom_alone_eV_per_Å2": {"O": [0.4, 2.9, 40.9]}}}, "structure": {"host": {"cell_in_Å": {"r²SCAN": {"a": 6.184}, "PBEsol": {"a": 6.169}}, "sites_in_r²SCAN": [["Al", "4a", 0.0, 0.0, 0.0], ["Sb", "4c", 0.25, 0.25, 0.25]], "starting_structure": "a measured one from the Crystallography Open Database"}, "the_guest's_place_in_r²SCAN_as_fractions_of_the_cell": [0.599, 0.313, 0.901], "nearby_atoms_in_r²SCAN_in_Å_from_the_guest_with_x_along_a_and_y_in_the_plane_of_a_and_b": [["O", 0.0, 0.0, 0.0], ["Al", -0.8, 1.26, 0.79], ["Sb", 1.27, -0.74, -1.27], ["Sb", -2.29, -0.35, 2.29], ["Al", 2.63, -2.08, 0.59], ["Al", -0.59, -2.08, -2.63], ["Sb", 0.91, 2.76, 2.19], ["Sb", -2.19, 2.76, -0.91], ["Al", 2.56, 1.2, -2.56], ["Sb", 0.93, -3.45, 2.14], ["Sb", -2.14, -3.45, -0.93], ["Al", -3.69, -1.89, 0.63], ["Al", -0.63, -1.89, 3.69], ["Sb", 4.01, -0.39, 2.14], ["Sb", -2.14, -0.39, -4.01], ["Al", -3.68, 1.16, -2.45], ["Al", 2.45, 1.16, 3.68]]}, "notes": {"on all the methods": ["These values are for this defect alone, spread at random, with no clusters or precipitates. The higher concentrations may be far more than the crystal can dissolve.", "Spin–orbit coupling is left out.", "In r²SCAN, the added resistivity at 1e20 per cm³ changes by 0.88% without the finest mesh of wavevectors, by relaxation times, and by 0.66% if the second neighbours' own force constants come from the strain alone.", "In the small supercell, one k-point leaves a force of up to 0.13 eV/Å in r²SCAN on the structure that was relaxed with several. So the defect feels its periodic images strongly there, and the other methods' differences from r²SCAN are less sure.", "The pure crystal's own force constants and scattering rates were calculated once beforehand, in 218 core-hours, which the runs below leave out."], "on r²SCAN": ["The guest is held so loosely that it would move by 0.55 Å (root mean square) along its softest direction at 300 K, against 0.10 Å in the pure crystal. Harmonic force constants describe that poorly, so these values are rough.", "Left free, it lost some of the symmetry of r²SCAN's structure in the small supercell, but gained only 1 meV by that. The single k-point lacks that symmetry too and is the likely cause, so it was relaxed again with the symmetry held, and that is the structure used."], "on HSE06": ["The guest is held so loosely that it would move by 0.52 Å (root mean square) along its softest direction at 300 K, against 0.10 Å in the pure crystal. Harmonic force constants describe that poorly, so these values are rough.", "Left free, it lost some of the symmetry of r²SCAN's structure in the small supercell, but gained under 1 meV by that. The single k-point lacks that symmetry too and is the likely cause, so it was relaxed again with the symmetry held, and that is the structure used."], "on PBEsol": ["The guest is held so loosely that it would move by 0.57 Å (root mean square) along its softest direction at 300 K, against 0.11 Å in the pure crystal. Harmonic force constants describe that poorly, so these values are rough."]}, "run_times": ["r²SCAN relaxation in VASP, 7 runs (65 to 217 atoms): 1,003 to 2,239 s each on 32 vCPUs (AMD EPYC, Intel Xeon).", "r²SCAN relaxation in VASP (65 atoms): 136 s on 16 vCPUs (Intel Xeon).", "r²SCAN force constants in VASP, 2 runs (65 atoms): 1,093 to 2,089 s each on 16 vCPUs (Intel Xeon).", "the change in the force constants, and the supercell's stability, 4 runs: 1 to 2 s each on 4 vCPUs (AMD EPYC, Intel Xeon).", "r²SCAN force constants in VASP, 6 runs (217 atoms): 1,449 to 3,284 s each on 32 vCPUs (AMD EPYC, Intel Xeon).", "the T-matrix, and the Boltzmann equation in phono3py, 3 runs: 265 to 293 s each on 16 vCPUs (Intel Xeon).", "the scattering's phase shifts, for any resonances, 3 runs: 51 to 92 s each on 16 vCPUs (AMD EPYC).", "HSE06 relaxation in VASP, 3 runs (65 atoms): 577 to 1,635 s each on 16 vCPUs (AMD EPYC, Intel Xeon).", "HSE06 force constants in VASP, 2 runs (65 atoms): 1,653 to 2,367 s each on 16 vCPUs (AMD EPYC).", "PBEsol relaxation in VASP (65 atoms): 156 s on 16 vCPUs (AMD EPYC).", "PBEsol force constants in VASP (65 atoms): 496 s on 16 vCPUs (Intel Xeon)."]}